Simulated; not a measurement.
{"formula": "SnSiSe3", "space_group": "P2_1/c", "property": "point defect", "of": {"defect": "In on Sn's site"}, "method": {"name": "HSE06 supercell at one k-point, with the atoms held where r²SCAN+rVV10 left them after a search in PBEsol, and corrected for its size", "program": "VASP 6.6.1, with our DFT code for the band gap and the permittivities, and pydefect 0.10.1 for the correction", "known_error": "Twenty donors' levels were 0.13 eV from measured ones on average, but the eight deeper than 0.1 eV were 0.3 off and the worst 1.2; it binds localised holes less deeply than our study in r²SCAN, by up to 2 eV in the widest gaps."}, "notes": ["Charges from +1 to −1 were calculated, in a supercell of 60 atoms whose images lie 10.9 Å apart. There, at one mean-value k-point, away from Γ, VASP relaxed nine defect structures with PBEsol, and then, with r²SCAN+rVV10, the best at each charge that the defect held. A relaxation stops, often at its first step in the second functional, once it is predicted to gain under 4 meV more in the first or 8 meV in the second, and that gain is counted. One that runs out of steps may have up to 50 meV left. The size correction (after Kumagai and Oba) uses a static permittivity of 9 to 29 by axis.", "Only the nearest neighbours are listed, so longer bonds may be left out.", "The remaining notes are on the crystal's structure and ground state.", "The gap in r²SCAN+rVV10 is typically 20 to 30% too narrow, by our tests."], "structure": {"cell": {"a": 7.502, "b": 10.893, "c": 7.007, "beta": 105.83}, "sites": [["Sn", "4e", 0.1307, 0.0617, 0.2821], ["Si", "4e", 0.3125, 0.7151, 0.4887], ["Se", "4e", 0.0481, 0.6756, 0.9072], ["Se", "4e", 0.23, 0.5156, 0.4224], ["Se", "4e", 0.5102, 0.7237, 0.8065]], "relaxed_in": "r²SCAN+rVV10", "starting_structure": "a calculated one from the Alexandria database"}, "values": {"host_band_gap_eV": 2.21, "stable_charges": [1, -1], "further_charges_may_be_stable": true, "transition_levels": [{"charges": "+1/-1", "above_valence_band_eV": 0.84, "below_conduction_band_eV": 1.37}]}, "ground_state": {"method": "r²SCAN+rVV10", "program": "our DFT code", "energy_above_hull_meV_per_atom": 10, "magnetic_order": "none"}, "notes_on_the_results": {"notes": ["VASP then ran HSE06 on four of the defect's structures and on the perfect cell, with the atoms held. Those are the states that were stable in r²SCAN or might become so, and the hybrid hasn't tested any other charge. The valence-band top is the perfect cell's highest level, moved by r²SCAN's step from its k-point to the true top, and the gap of 2.2 eV is HSE06's by our DFT code. These values leave out spin–orbit coupling, which narrows the ground state's gap by 0.04 eV.", "As the Fermi level rises through the gap, the defect's charge goes from +1 to −1. (+1/−1) lies 0.84 eV above the valence-band top and 1.37 eV below the conduction-band bottom. It takes more than one electron at once, but there the charge 0 lies 0.01 eV higher, so near that a negative U isn't shown.", "Counting from the valence-band top, the study from r²SCAN+rVV10's energies, in the same gap, has (+1/0) unsettled at 0.57 eV; (0/−1) at 0.89 eV. That study's energy at a charge of 0 isn't plain r²SCAN's, whose self-interaction tends to spread a carrier. The trapped hole's energy is taken from its orbital, as calculated in the same structure without that carrier.", "At a charge of −1, it has 7 Se at 3.05 to 3.57 Å, where Sn had 6 Se at 2.74 to 3.74 Å, and lies 0.3 Å off the site. At a charge of +1, it has 5 Se at 2.58 to 3.08 Å, where Sn had 5 Se at 2.74 to 3.28 Å, and lies 0.7 Å off the site.", "With self-interaction taken out, the study in r²SCAN traps a hole 0.89 eV from the valence-band top, at a charge of 0. Methods can differ by half an eV or more on such a carrier, even on one structure."]}, "run_times": {"this_property": ["Our DFT code, r²SCAN single point (20 atoms, 20 k-points): 14 s on 4 vCPUs (AMD EPYC).", "Our DFT code, r²SCAN single point (20 atoms, 90 k-points): 15 s on 16 vCPUs (AMD EPYC).", "Our DFT code, r²SCAN single point with band energies, 6 runs (20 atoms): from 10 s (20 k-points, bands at 15 k-points) to 21 s (20 k-points, bands at 62 k-points) on 16 vCPUs, summing to 86 s.", "Our DFT code, r²SCAN single point with band energies (20 atoms, 20 k-points, bands at 4 k-points): 18 s on 4 vCPUs (AMD EPYC).", "Our DFT code, HSE06 single point with band energies (20 atoms, 20 k-points, bands at 4 k-points): 3.2 min on 32 vCPUs (Intel Xeon).", "Our DFT code, r²SCAN DFPT Γ-point phonons, permittivity and Born charges with their ground state (20 atoms, 36 k-points, further k-points of its own for the field's response): 4.3 min on 16 vCPUs (Intel Xeon).", "pydefect, finite-size charge corrections, 17 runs: 2 to 3 s each on 4 vCPUs, summing to 43 s.", "Its runs, timed or not, include those on the perfect crystal, and the semilocal search for the defect's structures."]}}